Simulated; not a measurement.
{"formula": "BaZnSnS4", "space_group": "Fdd2", "property": "point defect", "of": {"defect": "N on S's site", "site": ["S", "16b", 0.0277, 0.3759, 0.6327]}, "method": {"name": "HSE06 supercell at one k-point, with the atoms held where r²SCAN+rVV10 left them after a search in PBEsol, and corrected for its size", "program": "VASP 6.6.1, with our DFT code for the band gap and the permittivities, and pydefect 0.10.1 for the correction"}, "notes": ["Only the nearest neighbours are listed, so longer bonds may be left out.", "The remaining notes are on the crystal's structure and ground state.", "The gap in r²SCAN+rVV10 is typically 20 to 30% too narrow, by our tests."], "caution": "Some of these results are doubtful; see the notes after them.", "structure": {"cell": {"a": 21.391, "b": 21.868, "c": 12.689}, "sites": [["Ba", "8a", 0, 0, 0.0034], ["Ba", "8a", 0, 0, 0.5], ["Ba", "16b", 0.001, 0.2482, 0.0019], ["Zn", "16b", 0.0723, 0.1253, 0.2143], ["Zn", "16b", 0.1115, 0.1246, 0.7501], ["Sn", "16b", 0.0701, 0.375, 0.2917], ["Sn", "16b", 0.1132, 0.3757, 0.752], ["S", "16b", 0.0277, 0.3759, 0.6327], ["S", "16b", 0.0327, 0.124, 0.8718], ["S", "16b", 0.0457, 0.1261, 0.3886], ["S", "16b", 0.0482, 0.3742, 0.1083], ["S", "16b", 0.1248, 0.4573, 0.3776], ["S", "16b", 0.1263, 0.4569, 0.8791], ["S", "16b", 0.125, 0.0431, 0.1294], ["S", "16b", 0.1245, 0.0432, 0.6266]], "relaxed_in": "r²SCAN+rVV10", "starting_structure": "a measured one from the Crystallography Open Database"}, "values": {"host_band_gap_eV": 3.42, "stable_charges": [2, 0, -1], "transition_levels": [{"charges": "+2/0", "above_valence_band_eV": 0.73, "below_conduction_band_eV": 2.69}, {"charges": "0/-1", "above_valence_band_eV": 1.19, "below_conduction_band_eV": 2.22}]}, "ground_state": {"method": "r²SCAN+rVV10", "program": "our DFT code", "energy_above_hull_meV_per_atom": 10, "magnetic_order": "none"}, "notes_on_the_results": {"notes": ["Charges from +3 to −1 were calculated, in a supercell of 56 atoms whose images lie 12.4 Å apart. There, at one mean-value k-point, away from Γ, VASP relaxed 21 defect structures with PBEsol, and then, with r²SCAN+rVV10, the best at each charge that the defect held. A relaxation stops, often at its first step in the second functional, once it is predicted to gain under 4 meV more in the first or 8 meV in the second, and that gain is counted. One that runs out of steps may have up to 50 meV left. The size correction (after Kumagai and Oba) uses a static permittivity of 7.5 to 9.1 by axis. Of three sites it is on the one that is lowest at a charge of −1, by 0.16 and 0.48 eV in PBEsol. Its other charges were started only there, and on another site its levels may differ. Of the eight sites that S has, only three were calculated.", "VASP then ran HSE06 on five of the defect's structures and on the perfect cell, with the atoms held. Those are the states that were stable in r²SCAN or might become so, and the hybrid hasn't tested any other charge. The valence-band top is the perfect cell's highest level, moved by r²SCAN's step from its k-point to the true top, and the gap of 3.4 eV is HSE06's by our DFT code. These values leave out spin–orbit coupling, which narrows the ground state's gap by 0.02 eV.", "As the Fermi level rises through the gap, the defect's charge goes from +2 to 0, then −1. (+2/0) lies 0.73 eV above the valence-band top and 2.69 eV below the conduction-band bottom. It takes more than one electron at once (negative U), and there the charge +1 lies 0.91 eV higher. (0/−1) lies 1.19 eV above the valence-band top and 2.22 eV below the conduction-band bottom.", "Counting from the valence-band top, the study from r²SCAN+rVV10's energies, in the same gap, has (+2/0) at 0.57 eV; (0/−1) at 1.15 eV.", "At a charge of −1, it has 1 Zn at 1.96 Å, 1 Sn at 1.98 Å and 2 Ba at 2.86 Å, where S had 1 Sn at 2.37 Å, 1 Zn at 2.38 Å and 2 Ba at 3.23 Å. At a charge of 0, with one unpaired electron and 85% of the atoms' spin on one N, it has 1 Zn at 1.98 Å, 1 Sn at 2.06 Å and 2 Ba at 3.16 to 3.21 Å, where S had 1 Sn at 2.37 Å, 1 Zn at 2.38 Å and 2 Ba at 3.23 Å. At a charge of +2, with one unpaired electron and 88% of the atoms' spin on one N and one S, it has 1 S at 1.67 Å, 1 Zn at 2.03 Å and 1 Sn at 2.10 Å, where S had 1 Sn at 2.37 Å, 1 Zn at 2.38 Å and 2 Ba at 3.23 Å (of which 2 Ba are now 3.67 to 3.71 Å away), and lies 0.4 Å off the site, and one S atom has moved 2.7 Å towards the defect's site.", "At a charge of +3, HSE06 leaves a force of 1.6 eV/Å, net of any in the perfect cell, on an atom of a localised state that misses being stable by 0.21 eV, so that state might gain up to some tenths of an eV by relaxing.", "HSE06 often makes so wide a gap too narrow, by a few tenths of an eV or, in the widest, by over 2 eV, so levels may lie further from one edge or both than is given, and one just inside the true gap may be missed."], "on_the_method": {"known_error": "Only two deep acceptors' levels were checked, which were 0.06 and 0.13 eV deeper than measured."}}, "run_times": {"this_property": ["Our DFT code, r²SCAN single point, 2 runs (56 atoms): 15 s (2×2×2 k-mesh) and 43 s (3×3×3 k-mesh) on 16 vCPUs (AMD EPYC).", "Our DFT code, r²SCAN single point with band energies, 2 runs (56 atoms, 2×2×2 k-mesh): 27 s (bands at 4 k-points) and 60 s (bands at 35 k-points) on 16 vCPUs (AMD EPYC).", "Our DFT code, HSE06 single point with band energies (56 atoms, 4 k-points, bands at 1 k-point): 11 min on 32 vCPUs (Intel Xeon).", "Our DFT code, r²SCAN single point with band energies (56 atoms, 3×3×3 k-mesh, bands at 4 k-points): 83 s on 16 vCPUs (Intel Xeon).", "Our DFT code, r²SCAN DFPT Γ-point phonons, permittivity and Born charges with their ground state (56 atoms, 16 k-points, further k-points of its own for the field's response): 20 min on 16 vCPUs (Intel Xeon).", "pydefect, finite-size charge corrections, 27 runs: 2 to 3 s each on 4 vCPUs, summing to 55 s.", "Its runs, timed or not, include those on the perfect crystal, and the semilocal search for the defect's structures."]}}